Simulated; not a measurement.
{"formula": "LaNiRhB2C", "space_group": "I-4m2", "property": "orbital make-up of the electronic states", "method": {"name": "r²SCAN, with Löwdin's projections of the states", "program": "our DFT code", "known_error": "In our tests on 61 crystals, our DFT code and VASP agreed within 0.05 eV on a centre and 1 point on a share nine times in ten, but another choice of orbitals often changes a share by 10 to 60% of itself, and typically moves a centre by 0.1 eV, or by 0.3 for an early metal's d and 0.7 for a metal's p."}, "notes": ["Our DFT code projects the states on free atoms' orbitals, made orthogonal by Löwdin's method, and our own script averages over energy, so counts and shares are approximate.", "A shell's centre is the mean energy of the middle 80% of its filled states, over all its element's atoms, and its marks are the means around their 10% and 90% points. Its count includes its share of the bonds, so a formally empty shell has one too.", "Energies are from the Fermi level, and states are counted down to −12 eV, or −17 for La 5d, B 2p and C 2p. A shell may have gaps between its marks, so its centre is a mean and needn't be a level. Weight in a distant band can pull a mark far out, and the centre too.", "Densities of states are of both spins, and are converged to about 5%, except beside narrow peaks and in dips. Those at the Fermi level are averaged over about 0.1 eV, so beside a steep edge they take in its tail.", "The rest of the states lies in shells that aren't named, such as most elements' outer s, or in no orbital, as between the atoms. Most metals' empty p shells aren't projected on, so their neighbours' counts and shares take in part of that weight.", "The d shell of La is wide enough to take in part of the neighbours' states, so its weight in the filled states and at the Fermi level can be too high.", "The f shell of La is empty in the free atom, so its count is mixed in from other states, and its weight in the filled states and at the Fermi level depends much on the projection."], "structure": {"cell": {"a": 3.801, "c": 10.21}, "sites": [["La", "2a", 0, 0, 0], ["Ni", "2c", 0, 0.5, 0.25], ["Rh", "2d", 0, 0.5, 0.75], ["B", "4e", 0, 0, 0.3531], ["C", "2b", 0, 0, 0.5]], "relaxed_in": "r²SCAN", "starting_structure": "a calculated one from the Open Quantum Materials Database"}, "values": {"filled_shells": {"La 5d": {"electrons_per_atom": 1.9, "centre_eV": -3.57, "lower_mark_eV": -10.4, "upper_mark_eV": -0.8}, "La 4f": {"electrons_per_atom": 0.2, "centre_eV": -2.24, "lower_mark_eV": -6.0, "upper_mark_eV": -0.5}, "Ni 3d": {"electrons_per_atom": 8.8, "centre_eV": -2.04, "lower_mark_eV": -3.9, "upper_mark_eV": -1.1}, "Rh 4d": {"electrons_per_atom": 8.2, "centre_eV": -3.15, "lower_mark_eV": -5.6, "upper_mark_eV": -1.3}, "B 2p": {"electrons_per_atom": 2.4, "centre_eV": -4.53, "lower_mark_eV": -8.5, "upper_mark_eV": -1.9}, "C 2p": {"electrons_per_atom": 3.3, "centre_eV": -4.39, "lower_mark_eV": -9.4, "upper_mark_eV": -1.0}}, "states_at_the_fermi_level_per_eV_per_atom": 0.17, "mean_states_per_eV_per_atom_in_ranges_from_the_fermi_level": {"−1.5 to 0 eV": 0.63, "−0.3 to 0 eV": 0.16, "0 to 0.3 eV": 0.2, "0 to 1.5 eV": 0.38}, "shares_at_the_fermi_level_percent": {"La 5d": 24, "Rh 4d": 19, "Ni 3d": 18, "B 2p": 16, "C 2p": 8, "La 4f": 4, "the rest": 11}, "states_at_the_fermi_level_per_eV_per_atom_of_its_element": {"La 5d": 0.25, "La 4f": 0.037, "Ni 3d": 0.19, "Rh 4d": 0.2, "B 2p": 0.083, "C 2p": 0.086}}, "ground_state": {"method": "r²SCAN", "program": "our DFT code", "energy_above_hull_meV_per_atom": 0, "magnetic_order": "none"}, "notes_on_the_results": {"notes": ["Within 1.5 eV of the Fermi level the density of states, per eV and atom and averaged over about 0.1 eV, is highest (1.58) at −1.45 eV. It stays above half of that from −2.12 to −1.02 eV, which reaches beyond those 1.5 eV. Within 1.5 eV of the Fermi level it is lowest (0.16) at −0.20 eV."]}, "run_times": {"this_property": ["Our DFT code, r²SCAN single point with density of states (6 atoms, 10×10×10 k-mesh, 18×18×18 k-mesh for the density of states): 17 s on 16 vCPUs (AMD EPYC)."]}}